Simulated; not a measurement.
{"formula": "HfTaB3", "space_group": "Cmcm", "property": "Bader charges", "method": {"name": "r²SCAN, with Bader's analysis of the density", "program": "our DFT code", "known_error": "In our tests on over 100 crystals, our DFT code's and VASP's mean charges of an element differed by 0.01 e in the median, and by about 0.3 e at most, in perchlorates, where our DFT code's match a calculation with all the electrons."}, "notes": ["Sites are numbered by element in the order of the structure's list, and are given only where an element's atoms differ by 0.05 e or more.", "A Bader charge is not an oxidation state: in a salt it's usually smaller, and in an alloy it also counts how the atoms share the space.", "Our own script averages the atoms' charges, and gives any maximum of the density on a bond between two like atoms of a non-metal or metalloid to those atoms.", "Electrons between the atoms, as in an electride, count as an atom's unless the density has a maximum there.", "The values leave out spin–orbit coupling."], "structure": {"cell": {"a": 3.38, "b": 19.55, "c": 3.148}, "sites": [["Hf", "4c", 0, 0.07, 0.25], ["Ta", "4c", 0, 0.7958, 0.25], ["B", "4c", 0, 0.3835, 0.25], ["B", "4c", 0, 0.4766, 0.25], ["B", "4c", 0, 0.6665, 0.25]], "relaxed_in": "r²SCAN", "starting_structure": "a calculated one from the Alexandria database"}, "values": {"mean_charges_e": {"Hf": 1.71, "Ta": 1.13, "B": -0.95}, "charges_of_unlike_sites_e": {"B1": -0.9, "B2": -0.86, "B3": -1.09}, "mean_basin_volumes_Å3": {"Hf": 11.1, "Ta": 13.2, "B": 9.2}}, "ground_state": {"method": "r²SCAN", "program": "our DFT code", "energy_above_hull_meV_per_atom": 18, "magnetic_order": "none"}, "run_times": {"this_property": ["Our DFT code, r²SCAN single point with Bader charges (10 atoms, 810 k-points): 37 s on 4 vCPUs (AMD EPYC)."]}}